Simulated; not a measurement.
{"property": "XPS core-level shifts at a defect", "host": "In₀.₅Ga₀.₅As, with In and Ga in alternate (001) planes (the real alloy is mostly random)", "formula": "InGaAs2", "space_group": "P-4m2", "defect": "S on a site of As next to a vacancy of As", "symbol": "S_As–v_As(0)", "charge": 0, "series": ["Core-level shifts of S in In₀.₅Ga₀.₅As, with In and Ga in alternate (001) planes (the real alloy is mostly random)", "Core-level shifts of the host's atoms around a guest on a site of As next to a vacancy of As in In₀.₅Ga₀.₅As, with In and Ga in alternate (001) planes (the real alloy is mostly random)"], "method": "Every value is calculated by DFT, and not measured, in the plane-wave PAW program VASP 6.6.1. The cell has 216 sites, on a lattice from r²SCAN in our DFT code, with one mean-value k-point, a cutoff of 410 eV, a finer grid for the density than usual and the PAW files As_GW, Ga_GW, In and S_GW. The In that gets a hole has In_d instead, whose d shell is in the valence, both with the hole and without, but not in the relaxation or the table of atoms. The start is the lowest state of this charge in an earlier search of many sites, shapes and spins, in r²SCAN and HSE06. Its relaxation is in the meta-GGA r²SCAN, as a closed shell. That state's bonds, charges and core levels are used to choose at most three atoms, within 5.5 Å of the defect. On that structure, r²SCAN, the screened hybrid HSE06 and the GGA PBEsol give each one's binding energy as the difference of two total energies (ΔSCF), without and with a whole core hole. Its electron leaves the cell, the valence electrons relax, and the atoms and the other core electrons are held. The hole has no spin, and there is no spin–orbit coupling. Such an energy holds a constant of the PAW file, so only its shift is given, from a reference in the same supercell. Our own code aligns each cell with the perfect one by its far atoms' core levels, and takes out the potential of a charged defect's images, as Kumagai and Oba's point charges (Phys. Rev. B 89, 195205) in the crystal's calculated static permittivity. Bader charges are from critic2, with the smooth valence density summed in the whole density's basins, so they can differ from all-electron ones. The warm-ups start from neutral atoms' density, which in a charged cell draws a harmless warning from VASP's mixer (BRMIX).", "definitions": "A positive shift is to a higher binding energy. It's that between two peaks of one sample, with one Fermi level, in the limit of few defects. A defect that moves the Fermi level also moves all the peaks together, which isn't counted. A charged defect's own potential is counted, with no screening by free carriers or by a nearby defect of the other sign. The initial-state part is from the Kohn–Sham core level in the ground state, and the screening part is the rest, which is negative where the electrons screen the hole better than at the reference. The final state is the one that an SCF with a closed shell reached, and there are no satellites, widths or intensities. Few atoms lie beside a dilute defect, so a shift doesn't show that its peak could be seen. A small v is a vacancy.", "lab_check": "This method missed its lab check, whose mark was a mean miss of 25%. On 36 shifts of a host's atom with one or two known bonds changed, r²SCAN's mean miss was 0.63 eV, or 56% of the measured shifts' mean size (59% in HSE06 and 52% in PBEsol). Of the 34 that were measured at 0.3 eV or more, it gave 33 the right sign and 1 almost no shift, but it gave the smaller shift of Si–H in silicon the wrong sign. All are lines of O, C, Si, Ge or As, so no metal's line was checked, and none was measured at a lone defect in a bulk crystal. They are of the same bond at a surface, at an interface or in a film, where its strain, screening and charge differ. Our shift was too large in 13 of the 14 where our defect was charged (mostly O–H), and too small in 15 of the 22 where it was neutral. On 6 shifts between two forms of a guest, mostly in heavily doped or implanted samples, r²SCAN's mean miss was 2.55 eV (89%), with every sign right. Most of that miss is from two shifts in SiO₂ between forms of opposite charge, which it made about 2.5 times too large.", "known_error": "In our tests in r²SCAN, a cell about twice as large moved 35 shifts at 16 charged defects by a mean 0.02 eV (1.5% of their mean size) and at most 0.08, and 12 shifts at 6 neutral ones by a mean 0.04 eV (6%) and at most 0.15, at a deep defect in silicon. A cutoff of 600 eV with harder PAW files for the light elements moved 20 shifts by a mean 0.01 eV (0.7%). Like atoms' core levels in the perfect cells differ by up to 0.04 eV, and mostly by under 0.01, so a shift of under 0.1 eV means little. Searching 61 defects again, with three times the random moves, found a lower state at 7 of their 183 stable charges (4%).", "notes": ["With one k-point, atoms that should be alike beside a deep defect in silicon can differ in their places and shifts, and the most shifted of them is the one given. This host's narrow gap probably gives it the same error.", "In our tests on a few gas molecules, the frozen core of this PAW file for S made S 2p shifts about 6% larger than all-electron ΔSCF's in PySCF.", "This PAW file for As freezes the shallow 3d shell that holds the hole, which can put its shifts off, above all beside O or F. "], "lines": [{"line": "S 2p", "atom": "S2", "which": "the defect's own S", "neighbours_in_r²SCAN": "2 Ga at 2.41 to 2.42 Å and 1 In at 2.58 Å", "Bader_charge_in_r²SCAN_e": -0.86, "against": "the line of S_As(+1) in the same crystal", "shift_eV": {"r²SCAN": -0.64, "HSE06": -0.67, "PBEsol": -0.61}, "agreement_between_methods": "The three methods agree on the sign. They span 0.06 eV, or 9% of their mean size.", "parts_in_r²SCAN_eV": {"initial_state": -0.73, "screening": 0.09}, "alignment_and_images_included_in_r²SCAN_eV": -0.2, "reference_sites_in_r²SCAN": [{"neighbours": "2 Ga at 2.52 Å and 2 In at 2.65 to 2.66 Å", "Bader_charge_e": -0.88}]}, {"line": "In 3d", "atom": "In1", "which": "part of the defect itself, on no site of In's own or sharing one", "neighbours_in_r²SCAN": "1 Ga at 2.71 Å, 2 As at 2.79 to 2.80 Å and 1 In at 2.92 Å", "Bader_charge_in_r²SCAN_e": 0.41, "against": "the line of In in the perfect crystal", "shift_eV": {"r²SCAN": -0.22, "HSE06": -0.2, "PBEsol": -0.19}, "agreement_between_methods": "The three methods agree on the sign. They span 0.03 eV, or 15% of their mean size.", "parts_in_r²SCAN_eV": {"initial_state": -0.03, "screening": -0.19}, "alignment_and_images_included_in_r²SCAN_eV": -0.05, "reference_sites_in_r²SCAN": [{"neighbours": "4 As at 2.63 Å", "Bader_charge_e": 0.71}]}, {"line": "As 3d", "atom": "As18", "which": "of the As at and around the defect, the one with the largest initial-state shift, which is on or near a site of its own, 4.1 Å from the nearest part of the defect", "neighbours_in_r²SCAN": "2 Ga at 2.43 to 2.47 Å and 2 In at 2.62 to 2.63 Å", "Bader_charge_in_r²SCAN_e": -0.7, "against": "the line of As in the perfect crystal", "shift_eV": {"r²SCAN": -0.31, "HSE06": -0.33, "PBEsol": -0.28}, "agreement_between_methods": "The three methods agree on the sign. They span 0.05 eV, or 16% of their mean size.", "parts_in_r²SCAN_eV": {"initial_state": -0.29, "screening": -0.02}, "alignment_and_images_included_in_r²SCAN_eV": -0.05, "reference_sites_in_r²SCAN": [{"neighbours": "2 Ga at 2.48 Å and 2 In at 2.63 Å", "Bader_charge_e": -0.69}]}], "structure_in_r²SCAN": {"shape": "One In lies between the sites, with 1 Ga at 2.71 Å, 2 As at 2.79 to 2.80 Å and 1 In at 2.92 Å. One S lies on a 4-fold site of As, with 2 Ga at 2.41 to 2.42 Å and 1 In at 2.58 Å. A 4-fold site of In is empty, 1.36 Å from the In and 2.63 Å from the S. A 4-fold site of As is empty, 1.45 Å from the In and 4.36 Å from the S. The two empty sites are 2.62 Å apart. Those two atoms are 3.69 Å apart.", "largest_force_eV_per_Å": 0.03, "triplet_above_the_closed_shell_at_this_structure_and_k_point_eV": 0.92, "references": {"S_As(+1)": "One S lies on a 4-fold site of As, with 2 Ga at 2.52 Å and 2 In at 2.65 to 2.66 Å."}, "primitive_cell_Å": ["4.1530 0.0000 0.0000", "0.0000 4.1530 0.0000", "0.0000 0.0000 5.9224"], "supercell_matrix": [[3, -3, 0], [3, 3, 0], [0, 0, 3]], "nearest_image_Å": 17.6}, "run_times": ["r²SCAN relaxation in VASP, with core levels and a triplet's single point, 2 runs (215 to 216 atoms): 1,845 to 2,150 s each on 16 vCPUs (AMD EPYC).", "r²SCAN relaxation of the perfect cell in VASP, with core levels (216 atoms): 1,506 s on 16 vCPUs (AMD EPYC).", "r²SCAN single point in VASP, and its Bader charges in critic2, 3 runs (215 to 216 atoms): 931 to 1,567 s each on 16 vCPUs (AMD EPYC, Intel Xeon).", "r²SCAN single points without a core hole and with each, in VASP, from a semilocal warm-up, 5 runs (215 to 216 atoms): 1,099 to 3,364 s each on 16 vCPUs (AMD EPYC).", "HSE06 single point without a core hole, in VASP, from a semilocal warm-up, 5 runs (215 to 216 atoms): 1,803 to 3,449 s each on 16 vCPUs (AMD EPYC).", "HSE06 single point with a core hole, in VASP, from a semilocal warm-up, 6 runs (215 to 216 atoms): 1,784 to 4,018 s each on 16 vCPUs (AMD EPYC).", "PBEsol single points without a core hole and with each, in VASP, from a semilocal warm-up, 5 runs (215 to 216 atoms): 570 to 1,661 s each on 16 vCPUs (AMD EPYC, Intel Xeon).", "PBEsol single point without a core hole, in VASP, from a semilocal warm-up (216 atoms): 262 s on 16 vCPUs (AMD EPYC)."]}